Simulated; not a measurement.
{"formula": "P11H3", "space_group": "Cm", "property": "effective masses", "method": {"name": "r²SCAN+rVV10 without spin–orbit coupling or phonons, as the bare bands' conductivity masses, averaged over each edge's carriers at 300 K", "program": "The DFT code and BoltzTraP2 26.3.1", "known_error": "In our tests against HSE06 with spin–orbit coupling, r²SCAN's mean masses were 8% off for the electrons of 12 semiconductors and 13% off for the holes of nine, which were mostly too light."}, "notes": ["A carrier's mass is the harmonic mean over directions.", "The distance to the next band is the least at one k-point, among the states within 0.1 eV of the edge.", "Coordinates of k are in the reciprocal axes of the conventional cell.", "The remaining notes are on the crystal's structure and ground state.", "The gap in r²SCAN+rVV10 is typically 20 to 30% too narrow, by our tests."], "values": {"electron_mass_mₑ": 0.69, "electron_masses_by_direction_mₑ": {"along b": 0.34, "at 3° from a": 0.98, "at 3° from the normal to the ab plane": 2.6}, "electron_mass_within_layers_mₑ": 0.58, "electron_density_of_states_mass_mₑ": 2.0, "effective_density_of_conduction_states_at_300_K_per_cm3": 7.2e+19, "conduction_bottom_at": "near k = (0.09, 0, −0.19)", "distance_to_the_next_conduction_band_eV": 0.0, "hole_mass_mₑ": 0.69, "hole_masses_by_direction_mₑ": {"along b": 0.29, "at 9° from the normal to the bc plane": 1.5, "at 9° from c": 4.7}, "hole_mass_within_layers_mₑ": 0.51, "hole_density_of_states_mass_mₑ": 1.7, "effective_density_of_valence_states_at_300_K_per_cm3": 5.5e+19, "valence_top_at": "near k = (0.09, 0, −0.19)", "distance_to_the_next_valence_band_eV": 0.48}, "structure": {"cell": {"a": 12.483, "b": 7.332, "c": 6.699, "beta": 119.3}, "sites": [["P", "2a", 0, 0, 0], ["P", "2a", 0.3087, 0, 0.9541], ["P", "2a", 0.6157, 0, 0.5569], ["P", "4b", 0.0386, 0.2564, 0.6341], ["P", "4b", 0.0916, 0.2604, 0.006], ["P", "4b", 0.2914, 0.238, 0.1355], ["P", "4b", 0.3463, 0.1556, 0.4888], ["H", "2a", 0.0368, 0, 0.2375], ["H", "2a", 0.4393, 0, 0.0796], ["H", "2a", 0.7366, 0, 0.7492]], "relaxed_in": "r²SCAN+rVV10", "starting_structure": "a calculated one from the Open Quantum Materials Database"}, "ground_state": {"method": "r²SCAN+rVV10", "program": "dft", "energy_above_hull_meV_per_atom": 35, "magnetic_order": "none"}, "run_times": {"this_property": ["r²SCAN+rVV10 single point with band energies, 6 runs (14 atoms, 48 k-points): from 6 s (bands at 59 k-points) to 21 s (bands at 320 k-points) on 16 vCPUs (Intel Xeon), summing to 72 s.", "r²SCAN+rVV10 single point with band energies (14 atoms, 48 k-points, bands at 2 k-points): 10 s on 4 vCPUs (Intel Xeon).", "BoltzTraP2, band interpolation and Boltzmann transport (14 atoms, 4 bands, 708 irreducible k-points): 21 s on 4 vCPUs (AMD EPYC).", "Together these used 21 vCPU-minutes."]}}